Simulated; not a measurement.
{"formula": "CrBr3", "space_group": "R-3", "property": "the electronic and static permittivities, Born charges and optical vibrations at Γ", "method": {"name": "the dielectric response, starting from the crystal as relaxed in r²SCAN+rVV10", "program": "our DFT code", "run_in": "r²SCAN+rVV10, with HSE06's ε∞", "as_run": ["Our DFT code calculated the vibrations at Γ and the Born charges in r²SCAN+rVV10, from the forces and the Berry phases with atoms moved, for the relaxed crystal, in its magnetic order. Perturbation theory here doesn't take that functional with spin, so the electronic permittivity is HSE06's, on the same structure. In our tests HSE06's electronic permittivity was 5% below the measured one in MnO, and 7 to 25% below PBEsol+U's in four oxides."], "by_quantity": ["birefringence: HSE06, on the structure from r²SCAN+rVV10, of the electrons alone, at long wavelengths; in size", "electronic permittivity: HSE06, on the structure from r²SCAN+rVV10", "refractive index: HSE06, on the structure from r²SCAN+rVV10, of the electrons alone, at long wavelengths"], "in_general": "Perturbation theory gives the electronic permittivity and, except in most magnets, the Born charges. Where it can't take the ground state's functional, another stands in. Harmonic vibrations give the ions' part. Against measurements, r²SCAN's electronic permittivity was typically 5% off (HSE06's 2%), at worst 31% high or 66% low, and the top frequency 3%. Across 120 crystals, r²SCAN's static permittivity was typically 4% off below 20, and 21% above. Our DFT code gives the electrons' response and force constants. A repeat uses VASP. Our own scripts take slopes where runs give only forces or Berry phases, impose symmetry and sum rules, find the modes, and apply Gonze and Lee's formulas.", "caveats": ["It is sometimes given in P3, a subgroup of this structure's R-3."]}, "notes": ["Our DFT code calculated the vibrations at Γ and the Born charges in r²SCAN+rVV10, from the forces and the Berry phases with atoms moved, for the relaxed crystal, in its magnetic order. Perturbation theory here doesn't take that functional with spin, so the electronic permittivity is HSE06's, on the same structure. In our tests HSE06's electronic permittivity was 5% below the measured one in MnO, and 7 to 25% below PBEsol+U's in four oxides."], "structure": {"cell": {"a": 6.326, "c": 18.326}, "sites": [["Cr", "6c", 0, 0, 0.1664], ["Br", "18f", -0.0186, 0.3156, 0.0885]], "relaxed_in": "r²SCAN+rVV10", "starting_structure": "a measured one from the Crystallography Open Database"}, "values": {"electronic_permittivity": "4.47 (in HSE06, on the structure from r²SCAN+rVV10)", "static_permittivity": 5.6, "refractive_index": "2.114 (in HSE06, on the structure from r²SCAN+rVV10)", "birefringence": "0.266 (in HSE06, on the structure from r²SCAN+rVV10)", "lowest_optical_vibration_at_Γ_in_cm⁻¹": "74 (in r²SCAN+rVV10)", "highest_vibration_at_Γ_without_the_longitudinal_shift_in_cm⁻¹": "305 (in r²SCAN+rVV10)", "highest_vibration_at_Γ_with_the_longitudinal_shift_in_cm⁻¹": 314}, "notes_on_the_results": {"notes": ["Electronic permittivity ε∞, with the ions held: 4.84 in the plane of a and b and 3.74 along c, with a mean of 4.47. Well below the gap and above the vibrations, the mean gives a refractive index of 2.114, and the birefringence is 0.266, with the lower index for a field along c.", "Born charges in e, as means over directions: Cr +2.41 (principal values +1.35, +2.94 and +2.94), Br −0.80 (principal values −1.55, −0.76 and −0.10).", "Static permittivity, with the ions free and the cell held: 6.48 in the plane of a and b and 3.99 along c, with a mean of 5.65. Of the 1.18 that the ions add to the mean, 1.01 comes from the vibration at 254 cm⁻¹ (kinetic energy 78% Cr and 22% Br). The polar vibrations' mean frequency, weighted by what each adds and taken over inverse squares, is 243 cm⁻¹. That leaves out those under 158 cm⁻¹, which together add only 0.01.", "Optical vibrations at Γ, without the longitudinal shift, in cm⁻¹: 74 (×2), 85*, 107, 114* (×2), 121, 143 (×2), 149 (×2), 158* (×2), 182*, 182, 236, 254* (×2), 276 (×2), 305*. Those marked * are infrared-active. The lowest one's kinetic energy is 100% Br, and the highest one's 79% Cr and 21% Br. With the field that a long polar wave brings, the highest frequency in any direction is 314 cm⁻¹.", "For comparison, the crystal was relaxed again and calculated wholly in PBEsol, with a U of 2.8 eV on Cr, without dispersion forces. Its volume there is 4.4% larger. That gives a mean electronic permittivity of 5.03 and a static one of 5.86, with the lowest vibration at 65 cm⁻¹."]}, "run_times": {"this_calculation": ["Our DFT code, r²SCAN+rVV10 finite-difference Γ-point phonons with their ground state (8 atoms, 81 k-points, spin-polarised): 1.7 min on 16 vCPUs (AMD EPYC).", "Our DFT code, r²SCAN+rVV10 single point with Berry-phase polarisation (8 atoms, 5×5×5 k-mesh, spin-polarised): 34 s on 4 vCPUs (AMD EPYC).", "Our DFT code, r²SCAN+rVV10 single point with Berry-phase polarisation, 8 runs (8 atoms, 5×5×5 k-mesh, spin-polarised): 20 to 55 s each on 16 vCPUs (AMD EPYC), summing to 4.3 min.", "Our DFT code, HSE06 single point (8 atoms, 25 k-points, spin-polarised): 8 s on 16 vCPUs (AMD EPYC).", "Our DFT code, HSE06 DFPT permittivity and Born charges with their ground state (8 atoms, 25 k-points, 72-point k-mesh for the field's response in a reduced basis, 600-point k-mesh for the sum of the electric susceptibility, 2×2×2 k-mesh for the exact exchange in that response, spin-polarised): 31 min on 32 vCPUs (AMD EPYC).", "Our DFT code, PBEsol+U single point (8 atoms, 4×4×4 k-mesh, spin-polarised): 7 s on 4 vCPUs (AMD EPYC).", "Our DFT code, PBEsol+U relaxation (8 atoms, 4×4×4 k-mesh, spin-polarised, 7 steps): 10 s on 4 vCPUs (AMD EPYC).", "Our DFT code, PBEsol+U relaxation (8 atoms, 196 k-points, spin-polarised, 2 steps): 5 s on 16 vCPUs (AMD EPYC).", "Our DFT code, PBEsol+U single point with band energies (8 atoms, 196 k-points, bands at 66 k-points, spin-polarised): 20 s on 16 vCPUs (AMD EPYC).", "Our DFT code, PBEsol+U single point with band energies, 2 runs (8 atoms, 196 k-points, spin-polarised): 16 s (bands at 43 k-points) and 18 s (bands at 45 k-points) on 4 vCPUs (AMD EPYC).", "Our DFT code, PBEsol+U DFPT Γ-point phonons, permittivity and Born charges with their ground state (8 atoms, 81 k-points, 200-point k-mesh for the field's response in a reduced basis, 600-point k-mesh for the sum of the electric susceptibility, spin-polarised): 2.2 min on 16 vCPUs (Intel Xeon).", "Together these used 19 vCPU-hours."]}}